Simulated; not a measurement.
{"material": "A free film of non-polar orthorhombic (Pbcn) Hf0.5Zr0.5O2 with (110) faces, 4 layers of cations thick, at its crystal's own lattice, bare", "series": ["A free film of Hf0.5Zr0.5O2, about 1.5 nm thick, at its crystal's own lattice, bare. What changes is the phase and its face.", "A free film of a compound in the phase non-polar orthorhombic (Pbcn) with (110) faces, 4 layers of cations thick, at its crystal's own lattice, bare. What changes is the compound.", "A free film of non-polar orthorhombic (Pbcn) Hf0.5Zr0.5O2 with (110) faces, at its crystal's own lattice, bare. What changes is the thickness.", "A free film of non-polar orthorhombic (Pbcn) Hf0.5Zr0.5O2 with (110) faces, 4 layers of cations thick, at its crystal's own lattice, with both faces ended alike. What changes is the ending."], "method": "Plane-wave PAW DFT in VASP 6.6.1, with static nuclei and a 600 eV cutoff, on a neutral periodic film of Zr8Hf8O32 with 14 Å of vacuum and a dipole correction. It was cut from the crystal's r²SCAN+rVV10 structure (indexed on a cell of 4.951, 5.693 and 5.207 Å at 90.0°, 90.7° and 90.0°), with a face of 5.207 × 7.544 Å at 90.4°. Hf and Zr fill alternate planes, which cross the film. Energies are on a 2×1 k-mesh that is shifted off Γ. Levels are on a 2×2 one with Γ, which can miss a band's edge, and so are HSE06's energies, as differences from r²SCAN+rVV10's. One-shot HSE06 is HSE06's energy and levels on r²SCAN+rVV10's orbitals, without self-consistency. There is no vibrational energy, substrate or electrode. The learned potential PET-MAD, with an electrostatic term of ours, relaxed 202 arrangements of a face on 1 cut between the layers of cations, with the inside held, and then 10 whole films. It also relaxed 5 starts made from the forms that like films take at another thickness or strain, in a smaller cell or in a like compound, or from its own with Hf and Zr exchanged. With steps from PET-MAD, r²SCAN+rVV10 relaxed 1 structure. No larger cell was searched, and no other phase unless this film or a like one fell into it. Every atom was free, with no symmetry. The other functionals' values are single points on that structure and on its crystal's. By our own marks, a film keeps its phase if at most a twentieth of its middle layers' bonds break, as few are new, and as vectors they lie within 0.35 Å of the crystal's on average. A bond that moves by over 1.2 Å counts as broken.", "known_errors": ["r²SCAN+rVV10's bare surface energies, as means over Wulff shapes, against 17 measured on oxides, nearly all by calorimetry on powders: 28% off on average (our mark is 25%), and 7 are too large in size; the changes between them are 79% off (mark 50%), and 37 of 49 go the right way. This missed our marks. The measurements disagree too: monoclinic ZrO2 has 3.45 J/m² by its heat of solution (Radha et al., 2009), and 1.93 by that of adsorbing water (Drazin and Castro, 2015).", "r²SCAN+rVV10's shifts of the outer atoms, against 18 from diffraction on TiO2, Al2O3, MgO and ZnO: 64% off on average (our mark is 40%), and 12 are too large in size; 16 of 18 have the right sign. This missed our marks.", "The crystals' ionisation energies in HSE06, one-shot or self-consistent, against 9 from photoemission on oxides and GaN: 7% off on average (our mark is 10%), and 3 are too large in size; the changes between them are 71% off (mark 50%), and 24 of 27 go the right way. This missed our marks.", "A search with twice the effort, from another seed, found a lower form, by over 0.02 J/m², in 0 of 40 bare films that keep their phase. The largest gain was 0.00 J/m², or 0% of their mean surface energy.", "The records give the forms so found, but a film with no such start may have missed as much.", "In PBEsol, Quantum ESPRESSO's energies for each area differ from VASP's by 1.1% on average, in 82 of our bare films.", "On average over the 306 of our bare Hf0.5Zr0.5O2 films that had both, one-shot HSE06 differs from self-consistent HSE06 by 0.2% in the energy for each area, +0.05 eV (+0.6%) in the ionisation energy and +0.13 eV (+2.4%) in the gap."], "thickness_at_the_crystal's_density_nm": 1.49, "r²SCAN+rVV10_phase": "Of the 60 bonds that its middle has as cut, it has broken 0, and it has made 0 new. As vectors they lie 0.09 Å from the crystal's. The coordination there is 5.9. So it keeps its phase.", "energies": {"about": "The film's energy over that of its crystal, for the area of its two faces, so it's their mean.", "surface_energy_J_per_m2": {"r²SCAN+rVV10": 1.749, "r²SCAN": 1.547, "PBEsol": 1.408, "LDA": 1.565, "one-shot HSE06": 1.42, "HSE06": 1.417, "spread_as_percent_of_the_main_value": 19}, "the_compound's_usual_phase": "monoclinic (P2₁/c)", "the_film's_energy_over_that_phase's_crystal_meV_per_cation": {"r²SCAN+rVV10": 667.7, "r²SCAN": 581.5, "PBEsol": 578.2, "LDA": 674.0, "one-shot HSE06": 517.8, "HSE06": 518.7}, "its_own_crystal's_part_of_that_meV_per_cation": {"r²SCAN+rVV10": 131.8, "r²SCAN": 107.5, "PBEsol": 146.6, "LDA": 194.3, "one-shot HSE06": 82.6, "HSE06": 84.5}}, "r²SCAN+rVV10_stress": {"about": "The film's stress beyond its crystal's, as the mean of its two faces. It's positive where a face would shrink, and x is along the cell's first axis.", "surface_stress_N_per_m": {"xx": -2.89, "yy": -0.25, "xy": 0.49}}, "levels_eV": {"the_top's_vacuum_over_the_bottom's": {"r²SCAN+rVV10": 0.0, "r²SCAN": 0.0, "PBEsol": 0.0, "LDA": 0.0, "HSE06": 0.0}, "about_the_edges": "Against the vacuum beside each face. The film's own edges are its last filled and first empty levels, wherever in the film they lie. The crystal's edges are those of the bulk, placed by the mean potential at the middle layers' cations, so they leave out surface states and confinement.", "the_film's_own_edges": {"r²SCAN+rVV10": {"top": {"ionisation_energy": 6.65, "electron_affinity": 2.1}, "bottom": {"ionisation_energy": 6.65, "electron_affinity": 2.1}, "gap": 4.55}, "one-shot HSE06": {"top": {"ionisation_energy": 7.4, "electron_affinity": 1.62}, "bottom": {"ionisation_energy": 7.4, "electron_affinity": 1.61}, "gap": 5.78}, "HSE06": {"top": {"ionisation_energy": 7.35, "electron_affinity": 1.68}, "bottom": {"ionisation_energy": 7.35, "electron_affinity": 1.68}, "gap": 5.67}}, "the_crystal's_edges": {"r²SCAN+rVV10": {"top": {"ionisation_energy": 6.91, "electron_affinity": 1.73}, "bottom": {"ionisation_energy": 6.91, "electron_affinity": 1.72}, "gap": 5.19}, "one-shot HSE06": {"top": {"ionisation_energy": 7.67, "electron_affinity": 1.26}, "bottom": {"ionisation_energy": 7.67, "electron_affinity": 1.26}, "gap": 6.41}, "HSE06": {"top": {"ionisation_energy": 7.62, "electron_affinity": 1.31}, "bottom": {"ionisation_energy": 7.62, "electron_affinity": 1.31}, "gap": 6.31}}}, "r²SCAN+rVV10_structure": {"about": "Coordinations are Hoppe's effective ones, with their weighted bond lengths. An anion's charge is Bader's, with its hydrogens'. A face's anions are those down to 1.2 Å under its outer layer of cations.", "space_group_within_0.05_A": "P-1", "its_cut_leaves_two_like_faces": true, "the_crystal": {"coordination": 5.8, "bond_A": 2.089, "bader_charge_e": 2.68, "anions": ["8 O on 3 cations at 2.10 Å, -1.34 e"]}, "layers_of_cations_from_the_top": {"coordination": [5.3, 5.9, 5.9, 5.3], "bond_A": [2.062, 2.087, 2.087, 2.063], "bader_charge_e": [2.63, 2.68, 2.68, 2.63]}, "spacings_between_them_A": [3.718, 3.713, 3.719], "their_changes_from_the_crystal's_percent": [-0.5, -0.6, -0.5], "each_face's_anions_and_any_foreign_ones_inside": {"top": ["2 O on 2 cations at 2.00 Å, -1.25 e", "4 O on 3 cations at 2.09 Å, -1.35 e"], "bottom": ["2 O on 2 cations at 2.00 Å, -1.25 e", "4 O on 3 cations at 2.09 Å, -1.35 e"]}, "cell_A": [[5.207, 0.0, 0.0], [-0.057, 7.544, 0.0], [0.0, 0.0, 27.5]], "fractional_positions": {"O": "0.5060 0.9745 0.7460; 0.9130 0.4957 0.7450; 0.0249 0.0956 0.7253; 0.3917 0.5916 0.7239; 0.5322 0.2883 0.6877; 0.8759 0.7890 0.6843; 0.3715 0.8943 0.6580; 0.0290 0.3932 0.6574; 0.5383 0.5481 0.6132; 0.8740 0.0503 0.6131; 0.3773 0.1672 0.5847; 0.0346 0.6686 0.5846; 0.5228 0.8577 0.5512; 0.8799 0.3569 0.5504; 0.0231 0.9729 0.5232; 0.3839 0.4753 0.5220; 0.5316 0.1228 0.4780; 0.8921 0.6249 0.4768; 0.0354 0.2411 0.4496; 0.3925 0.7403 0.4488; 0.8808 0.9294 0.4155; 0.5380 0.4308 0.4152; 0.0415 0.5475 0.3869; 0.3772 0.0500 0.3869; 0.8866 0.2046 0.3426; 0.5447 0.7038 0.3419; 0.0402 0.8088 0.3157; 0.3834 0.3096 0.3123; 0.5237 0.0063 0.2761; 0.8913 0.5023 0.2747; 0.0019 0.1014 0.2550; 0.4105 0.6236 0.2540", "Zr": "0.2170 0.8341 0.7234; 0.6991 0.0441 0.6836; 0.2136 0.4107 0.5902; 0.7068 0.6216 0.5433; 0.2087 0.9766 0.4567; 0.7020 0.1875 0.4098; 0.2173 0.5541 0.3163; 0.6995 0.7643 0.2766", "Hf": "0.1849 0.3424 0.7213; 0.7096 0.5453 0.6826; 0.1946 0.9122 0.5915; 0.7058 0.1171 0.5450; 0.2097 0.4810 0.4550; 0.7209 0.6858 0.4085; 0.2062 0.0526 0.3174; 0.7310 0.2556 0.2787"}}, "run_times": ["a crystal's r²SCAN+rVV10 relaxation in VASP, with steps from PET-MAD, 2 runs (12 atoms): 255 to 441 s each on 16 vCPUs (AMD EPYC).", "a search of the faces with the learned potential PET-MAD, 2 runs (48 atoms): 205 to 403 s each on 16 vCPUs (AMD EPYC, Intel Xeon).", "a film's r²SCAN+rVV10 relaxation in VASP, with steps from PET-MAD (48 atoms): 354 s on 16 vCPUs (Intel Xeon).", "relaxations with the learned potential PET-MAD (48 atoms): 42 s on 8 vCPUs (Intel Xeon).", "a film's single points in VASP, in r²SCAN+rVV10, r²SCAN, PBEsol and the LDA, with Bader's charges by critic2 (48 atoms): 539 s on 16 vCPUs (AMD EPYC).", "a film's one-shot HSE06 single point in VASP, after one in r²SCAN+rVV10 (48 atoms): 711 s on 16 vCPUs (AMD EPYC).", "a film's HSE06 single point in VASP, after one in r²SCAN+rVV10 (48 atoms): 4,327 s on 32 vCPUs (AMD EPYC).", "a crystal's single points in VASP, in r²SCAN+rVV10, r²SCAN, PBEsol and the LDA, with Bader's charges by critic2 (12 atoms): 225 s on 8 vCPUs (AMD EPYC).", "a crystal's one-shot HSE06 single point in VASP, after one in r²SCAN+rVV10, 3 runs (12 atoms): 191 to 270 s each on 8 vCPUs (AMD EPYC).", "a crystal's HSE06 single point in VASP, after one in r²SCAN+rVV10, 3 runs (12 atoms): 929 to 1,137 s each on 32 vCPUs (AMD EPYC).", "a crystal's single points in VASP, in r²SCAN+rVV10, r²SCAN, PBEsol and the LDA, with Bader's charges by critic2, 2 runs (12 atoms): 227 to 322 s each on 16 vCPUs (AMD EPYC)."]}